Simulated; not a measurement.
{"formula": "MgMoO4", "space_group": "C2/m", "property": "quasiparticle band gap", "method": {"name": "G₀W₀ from r²SCAN, without phonons or spin–orbit coupling, but for the values that name the coupling", "program": "dft", "known_error": "In our tests on 47 oxides of early transition metals, G₀W₀ from r²SCAN was nearly always too wide: by 0.3 eV on average against ten band gaps, and by 1.2 against 37 edges of absorption. With Ti, V or Cr that is probably partly because our basis is incomplete."}, "notes": ["For the gap with spin–orbit coupling, each band edge is moved as the coupling moves it in r²SCAN.", "Excitons absorb light below this gap: by some tens of meV in a covalent semiconductor, by up to several tenths of an eV in an oxide, and by 1 to 4 eV where molecular ions or separate groups, such as NO₂⁻ or VO₄³⁻, hold them.", "The DFT code gives the quasiparticle levels, and our own scripts extrapolate them in plane waves and k-points and interpolate them onto a denser mesh of k-points.", "Coordinates of k are in the reciprocal axes of the conventional cell."], "structure": {"cell": {"a": 10.289, "b": 9.276, "c": 7.042, "beta": 107.12}, "sites": [["Mg", "4g", 0, 0.1793, 0], ["Mg", "4i", 0.201, 0, 0.3579], ["Mo", "4h", 0, 0.2496, 0.5], ["Mo", "4i", 0.2697, 0, 0.905], ["O", "4i", 0.1407, 0, 0.0392], ["O", "4i", 0.1995, 0, 0.6453], ["O", "8j", 0.0417, 0.1527, 0.3037], ["O", "8j", 0.1343, 0.3441, 0.0282], ["O", "8j", 0.1419, 0.3555, 0.6084]], "relaxed_in": "r²SCAN", "starting_structure": "a measured one from the Crystallography Open Database"}, "values": {"band_gap_eV": 6.5, "gap_type": "indirect, but nearly direct", "valence_top_at": "zone-boundary point k = (1, 0, 0)", "conduction_bottom_at": "Γ", "least_direct_gap_eV": 6.55, "least_direct_gap_at": "Γ", "numerical_error_eV": 0.06, "quasiparticle_weight_at_valence_top": 0.76, "quasiparticle_weight_at_conduction_bottom": 0.8, "gap_between_the_same_states_in_r²SCAN_eV": 4.11, "gap_between_the_same_states_with_bare_exchange_eV": 14.2, "band_gap_with_spin_orbit_eV": 6.5, "least_direct_gap_with_spin_orbit_eV": 6.54}, "measured": ["Measured: band gap 4.97 eV (single crystal, optical absorption edge).", "Measured: optical gap 4.97 eV (the energy at which the edge's Urbach tails converge, from 100 to 500 K, by optical absorption, on a single crystal)."], "ground_state": {"method": "r²SCAN", "program": "dft", "energy_above_hull_meV_per_atom": 0, "band_gap_eV": 4.11, "magnetic_order": "none"}, "notes_on_the_results": {"notes": ["Other k-points, in another valley or along a flat band, lie so near an edge in energy that whether the gap is direct is too close to tell. Taken at face value, the valence band is 0.02 eV lower at a point near k = (0.83, 0, −0.67) than at the zone-boundary point k = (1, 0, 0), and the conduction band is 0.04 eV higher at a point near k = (0.33, 0, 0.17) than at Γ.", "On 24 k-points, with the screening and the empty bands cut off at 100 eV, G₀W₀'s gap is an unconverged 6.40 eV. Extrapolating the mesh, from 8 and 24 points, changes that by 0.00 eV. Extrapolating the basis, by runs with harder PAW files and cutoffs of up to 260 eV on a coarser mesh, and by a remainder that is fitted to higher cutoffs in small cells, changes it by +0.11 eV. The numerical error is about ±0.06 eV, mostly from the basis.", "Spin–orbit coupling changes r²SCAN's gap by under 0.02 eV."]}, "run_times": {"this_property": ["G₀W₀@r²SCAN quasiparticle energies with their ground state, 4 runs (24 atoms): from 15 s (2 k-points, 825 bands, 100 eV screening cutoff) to 60 s (2 k-points, 1,642 bands, 165 eV screening cutoff) on 4 vCPUs (AMD EPYC), summing to 2.5 min.", "G₀W₀@r²SCAN quasiparticle energies with their ground state, 2 runs (24 atoms): 51 s (24 k-points, 825 bands, 100 eV screening cutoff) and 70 s (2 k-points, 3,153 bands, 260 eV screening cutoff) on 16 vCPUs (Intel Xeon).", "r²SCAN single point with band energies (24 atoms, 36 k-points, bands at 7 k-points): 14 s on 4 vCPUs (Intel Xeon 6975P-C).", "r²SCAN+SOC single point with band energies (24 atoms, 36 k-points, with a search for the band edges over many further k-points): 3 s on one H100 GPU.", "Together these used 43 vCPU-minutes and 3 s of an H100."]}}